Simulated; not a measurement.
{"material": "amorphous Ta₅₀Al₅₀", "nominal_atomic_percent": {"Al": 50, "Ta": 50}, "how_its_cells_were_made": "The learned potential PET-MAD-S 1.6 cooled 6 melts of about 100 atoms (starting temperature 2800 to 3100 K) at 31 to 290 K/ps, with its pressure corrected to DFT's, to 45% of their starting temperature, and then to 300 K in a few ps. VASP, in r²SCAN at one k-point, without spin, then relaxed each glass's atoms and volume at 0 K. So fast a quench leaves more disorder than a real glass has, and the composition may really crystallise or unmix.", "cell": "Number 2 of 6. One cell's values scatter about the glass's.", "atoms_in_the_cell": {"Al": 50, "Ta": 50}, "structure": {"method": "A learned potential's quench, relaxed in r²SCAN by VASP.", "cubic_cell_side_angstrom": 11.922, "positions_angstrom": {"Al": [[5.11, 5.93, 8.44], [8.94, 2.01, 2.0], [2.74, 8.17, 4.09], [5.87, 4.39, 4.39], [0.66, 8.5, 2.16], [8.79, 8.3, 9.65], [3.53, 2.41, 10.15], [0.82, 6.46, 8.43], [7.25, 7.21, 7.9], [2.9, 11.87, 9.07], [11.15, 9.18, 0.05], [10.62, 8.38, 4.46], [1.62, 4.28, 5.57], [9.72, 6.69, 11.41], [5.33, 2.31, 6.08], [8.78, 11.37, 7.45], [10.5, 10.24, 2.59], [4.3, 4.56, 6.42], [9.6, 10.87, 10.02], [5.11, 7.8, 2.8], [7.08, 9.3, 6.37], [11.15, 3.01, 1.01], [1.34, 1.68, 4.74], [8.33, 3.68, 4.01], [9.77, 5.93, 8.52], [1.13, 1.94, 9.09], [3.35, 5.62, 4.13], [10.21, 0.24, 0.37], [8.38, 6.97, 5.56], [0.63, 6.82, 11.2], [10.68, 1.53, 9.85], [9.94, 5.79, 3.82], [7.82, 11.29, 5.09], [7.73, 1.05, 9.21], [9.81, 3.88, 6.15], [7.25, 6.11, 3.13], [7.15, 6.97, 0.73], [0.92, 11.09, 1.2], [4.35, 9.71, 10.31], [9.47, 1.33, 4.45], [9.81, 8.68, 7.1], [11.32, 10.74, 7.93], [3.28, 9.74, 6.04], [2.42, 0.81, 2.47], [9.1, 3.32, 8.62], [5.97, 2.57, 11.21], [3.74, 2.67, 0.9], [5.29, 0.41, 9.8], [4.37, 7.65, 0.32], [5.17, 0.34, 2.12]], "Ta": [[11.59, 5.62, 1.5], [8.48, 9.52, 0.24], [7.26, 0.21, 11.82], [11.22, 3.54, 3.82], [6.64, 1.46, 4.04], [1.23, 1.6, 11.88], [4.89, 8.69, 7.89], [4.62, 5.13, 1.87], [6.52, 3.23, 1.86], [3.1, 7.08, 9.91], [4.7, 4.98, 11.01], [5.86, 11.8, 7.07], [11.48, 0.91, 2.79], [7.74, 8.86, 3.46], [2.7, 4.49, 8.63], [3.77, 0.27, 4.9], [5.53, 7.09, 5.54], [2.36, 6.54, 1.52], [5.85, 3.17, 8.56], [10.62, 10.99, 5.34], [0.68, 6.4, 3.97], [5.5, 10.17, 4.18], [8.06, 11.44, 2.45], [7.52, 5.16, 10.07], [3.97, 2.75, 3.73], [10.95, 4.37, 10.57], [5.89, 9.83, 0.88], [6.96, 10.25, 9.41], [7.27, 4.71, 6.87], [2.02, 9.2, 11.61], [0.44, 11.23, 10.38], [3.43, 11.81, 11.87], [6.17, 7.71, 10.31], [8.68, 2.73, 11.28], [0.6, 8.74, 6.29], [7.92, 1.95, 6.53], [2.85, 6.89, 6.65], [11.91, 3.97, 7.81], [11.13, 1.43, 6.75], [11.12, 6.25, 6.24], [1.67, 3.77, 2.51], [8.98, 4.71, 1.36], [1.14, 10.62, 4.02], [2.06, 9.26, 8.52], [1.55, 11.64, 6.77], [2.9, 2.16, 7.08], [1.83, 4.31, 11.43], [11.48, 8.54, 9.4], [9.69, 7.67, 1.99], [3.34, 9.97, 2.14]]}}, "density": {"method": "The volume that VASP's r²SCAN gave after the learned potential's quench.", "known_error": "Against 31 measured amorphous metals it was 3% high on average, and its root-mean-square error in a change was 9%.", "g_per_cm3": 10.2}, "resistivity": {"method": "Calculated by the Kubo–Greenwood formula, in r²SCAN without spin, by our plane-wave PAW DFT code, at 500 eV on a shifted 3×3×3 mesh. The formula's delta function is broadened to a half-width of 0.1 eV at 1/e of its height. The conductivity is averaged over the axes. The structure is VASP's relaxed one, with no thermal motion, so the temperature enters only by the Fermi function. Spin–orbit coupling, localisation beyond the cell, and a real sample's impurities, voids and surfaces are left out.", "known_error": "It narrowly missed our bar on 93 measured amorphous metals with under 40% of Mn, Fe and Co. It was about 10% low on average, and the root-mean-square error of the logarithm was 26% (32% among films), against 53% for one constant. By a split made afterwards, the 71 that are based on transition metals give 21% against 28%, with 83% of clearly different pairs in the right order, where our bar is 85%. All ten that measure over 300 µΩ cm came out at 0.4 to 0.7 of that. Only one of the 93 held nitrogen, and none was a boride or phosphide of an early transition metal.", "cautions": ["Some of these results are doubtful; see the notes after them."], "at_300_k_microohm_cm": 211.0, "at_other_broadenings_microohm_cm": {"0.05 eV": 204.0, "0.2 eV": 206.0, "0.4 eV": 191.0}, "notes_on_the_results": {"cautions": ["In this cell, the program found no broadening at which the conductivity is level at 300 K.", "The ten checked alloys that were calculated at over 200 µΩ cm came out at 0.5 to 1.4 of their measured values, and mostly too low."]}}, "density_of_states": {"method": "Our sums over the same levels, in r²SCAN without spin, by our plane-wave PAW DFT code, each broadened by exp(−x²/s²) with s = 0.15 eV, and counting both spins.", "known_error": "It wasn't checked against measurements. A measured Sommerfeld coefficient is larger than the bare one, by the electrons' coupling to vibrations and spins.", "at_the_fermi_level_per_ev_and_atom": 0.51}, "run_times": ["r²SCAN ground state and Kubo–Greenwood sums in our DFT code (100 atoms): 193 s on 16 vCPUs (AMD EPYC)."]}